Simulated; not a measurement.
{"formula": "BeO", "space_group": "Pm-3n", "property": "relaxed structure and formation energy", "method": {"name": "r²SCAN", "program": "dft", "known_error": "On oxides and halides in our tests, it missed measured formation enthalpies by 0.07 eV per atom and volumes by 1% on average. Its competing phases and elements may have used any of our builds. Put on one zero, their energies agreed within 0.13 meV per atom in nine of ten, but about one magnetic run in fifty ended in another state."}, "notes": ["A learned potential took the relaxation's first steps, and DFT finished it. No distortion of lower symmetry was looked for, except any that an order of spins or orbitals brings, so the crystal may be unstable against one.", "The hull is built from a list of measured and predicted phases of these elements, in the same method. Most of those were relaxed by a learned potential and then loosely by DFT, which in a few left the potential's cell as it was.", "The formation energy is relative to hcp Be and O₂ molecules.", "The gap in r²SCAN is typically 20 to 30% too narrow, by our tests."], "structure": {"cell": {"a": 4.642}, "sites": [["Be", "6c", 0.25, 0, 0.5], ["O", "6d", 0.25, 0.5, 0]], "relaxed_in": "r²SCAN", "before_relaxation": {"source": "a calculated one from the Alexandria database", "space_group": "Pm-3n", "cell": {"a": 4.675}, "sites": [["Be", "6c", 0.25, 0, 0.5], ["O", "6d", 0.25, 0.5, 0]]}}, "values": {"formation_energy_eV_per_atom": -2.864, "energy_above_hull_meV_per_atom": 114, "cohesive_energy_eV_per_atom": 6.18, "band_gap_eV": 5.8, "gap_is_direct": true, "least_direct_gap_eV": 5.8, "density_g_per_cm3": 2.49, "volume_Å3_per_atom": 8.33, "magnetic_order": "none", "dimensions_of_bonding": 3, "is_polar": false, "nearest_neighbours_Å": {"Be–O": 1.64}, "neighbours": {"Be": "4 O at 1.64 Å [BeO₄ tetrahedron, angles 90 to 120°]", "O": "4 Be at 1.64 Å"}, "shortest_distances_of_other_pairs_Å": {"Be–Be": 2.32}, "lowest_mixture_of_other_formulas": [{"formula": "O2", "space_group": "C2/m", "share_of_atoms": 0.5, "formation_energy_eV_per_atom": -0.028, "structure_is_from": "the Materials Project"}, {"formula": "Be", "share_of_atoms": 0.5}], "energy_above_that_mixture_meV_per_atom": -2850}, "measured": ["Measured on BeO (P63mc): band gap 10.4 eV.", "Measured on BeO (wurtzite, P63mc): band gap 10.59 eV.", "Measured on BeO (P63mc): band gap 10.6 eV.", "Measured on BeO (wurtzite, P63mc): band gap 10.6 eV.", "Measured on BeO (wurtzite, P63mc): band gap 10.63 eV (77 K, direct).", "Measured on BeO (P63mc): cohesive energy 6.12 eV per atom (heats of formation).", "Measured on BeO (P63mc): cohesive energy 1183.1 kJ/mol (298.15 K, enthalpy of atomisation at 298 K).", "Measured on BeO (wurtzite, P63mc): density 3.01 g/cm³ (X-ray density).", "Measured on BeO (P63mc): density 3 g/cm³ (fiber).", "Measured on BeO (α, P63mc): density 3.01 g/cm³.", "Measured on BeO (P63mc): formation enthalpy -599 kJ/mol (298 K).", "Measured on BeO (hexagonal, P63mc): formation enthalpy -610.9 kJ/mol, or -3.166 eV/atom (293 K).", "Measured on BeO (P63mc): formation enthalpy -610.9 kJ/mol (298 K).", "Measured on BeO (P63mc): volume 6.90 Å³/atom (diffraction)."], "notes_on_the_results": {"notes": ["Through its 4 O, Be shares edges with 2 Be, and corners with 8 Be (Be–O–Be 120°).", "The crystal lies 114 meV per atom above another structure of this formula, a measured one (COD 9008861) in space group P6_3mc. That structure has a formation energy of −2.978 eV per atom and 6.8 Å³ per atom, and is listed with 4 atoms in its primitive cell. On its own mesh of k-points, that structure's gap is 8.6 eV in r²SCAN.", "No moments survive from a start with parallel spins.", "The band gap is direct, at Γ."]}, "run_times": {"relaxation_and_ground_state": ["The learned potential PET-MAD, first guess at the structure, which DFT may not use (12 atoms): 14 s on 4 vCPUs (AMD EPYC).", "r²SCAN single point, 2 runs (12 atoms): 6 s (5×5×5 k-mesh, spin-polarised) and 6 s (500 k-points) on 4 vCPUs (AMD EPYC).", "r²SCAN relaxation (12 atoms, 5×5×5 k-mesh, 5 steps): 6 s on 4 vCPUs (AMD EPYC).", "r²SCAN single point with band energies, 2 runs (12 atoms, 5×5×5 k-mesh): 4 s (bands at 2 k-points) and 6 s (bands at 36 k-points) on 4 vCPUs (AMD EPYC).", "Together these used 2.8 vCPU-minutes."]}}